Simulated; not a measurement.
{"formula": "K2CuGeBr5", "space_group": "Cmc2_1", "property": "electric field gradients and quadrupole couplings", "method": {"name": "r²SCAN+rVV10", "program": "dft", "known_error": "In our tests on 74 crystals, 83 quadrupole couplings of various elements lay typically 10% from the measured ones, and within 25% four times in five, though small ones can be far off."}, "notes": ["The gradients are for atoms at rest. Vzz is the tensor's principal value of largest size. A coupling is the size of eQVzz/h, for the isotope's tabulated quadrupole moment Q (Stone, IAEA, INDC(NDS)-0833, 2021). A site's number counts its element's sites in the structure's order.", "The remaining notes are on the crystal's structure and ground state.", "r²SCAN binds monovalent Cu in halides too weakly against divalent Cu and the metal, by 0.3 to 0.5 eV for each Cu atom in our tests against measurement. So it makes the real CuCl, CuBr and CuI unstable, and halides with less Cu too stable.", "r²SCAN+rVV10 puts Cu's and Ag's filled d levels too high, so such a compound's gap is typically 1 to 2 eV too narrow, and can close."], "caution": "Some of these results are doubtful; see the notes after them.", "structure": {"cell": {"a": 4.165, "b": 18.546, "c": 13.309}, "sites": [["K", "4a", 0, 0.1146, 0], ["K", "4a", 0, 0.1267, 0.3761], ["Cu", "4a", 0, 0.4683, 0.2441], ["Ge", "4a", 0, 0.2041, 0.68], ["Br", "4a", 0, 0.0397, 0.6568], ["Br", "4a", 0, 0.2924, 0.0367], ["Br", "4a", 0, 0.3032, 0.326], ["Br", "4a", 0, 0.3458, 0.6868], ["Br", "4a", 0, 0.5014, 0.4158]], "relaxed_in": "r²SCAN+rVV10", "starting_structure": "a calculated one from the Alexandria database"}, "values": {"sites": {"K1": {"Vzz_1e21_V_per_m2": -1.24, "asymmetry": 0.34, "isotope": "39K", "quadrupole_coupling_size_MHz": 1.8, "highest_NQR_line_MHz": 0.918}, "K2": {"Vzz_1e21_V_per_m2": -0.92, "asymmetry": 0.99, "isotope": "39K", "quadrupole_coupling_size_MHz": 1.34, "highest_NQR_line_MHz": 0.772}, "Cu": {"Vzz_1e21_V_per_m2": 9.04, "asymmetry": 0.12, "Vzz_axis": "at 87° to its shortest bond (to Br)", "isotope": "63Cu", "quadrupole_coupling_size_MHz": 48.1, "highest_NQR_line_MHz": 24.1}, "Ge": {"Vzz_1e21_V_per_m2": -3.84, "asymmetry": 0.23, "isotope": "73Ge", "quadrupole_coupling_size_MHz": 18.2, "highest_NQR_line_MHz": 3.02}, "Br1": {"Vzz_1e21_V_per_m2": 14.7, "asymmetry": 0.31, "isotope": "79Br", "quadrupole_coupling_size_MHz": 109, "highest_NQR_line_MHz": 55.6}, "Br2": {"Vzz_1e21_V_per_m2": -17.0, "asymmetry": 0.32, "isotope": "79Br", "quadrupole_coupling_size_MHz": 127, "highest_NQR_line_MHz": 64.4}, "Br3": {"Vzz_1e21_V_per_m2": -14.1, "asymmetry": 0.22, "isotope": "79Br", "quadrupole_coupling_size_MHz": 105, "highest_NQR_line_MHz": 52.9}, "Br4": {"Vzz_1e21_V_per_m2": 22.5, "asymmetry": 0.25, "isotope": "79Br", "quadrupole_coupling_size_MHz": 168, "highest_NQR_line_MHz": 84.8}, "Br5": {"Vzz_1e21_V_per_m2": 14.4, "asymmetry": 0.38, "isotope": "79Br", "quadrupole_coupling_size_MHz": 108, "highest_NQR_line_MHz": 55.1}}}, "ground_state": {"method": "r²SCAN+rVV10", "program": "dft", "energy_above_hull_meV_per_atom": 22, "magnetic_order": "none"}, "notes_on_the_results": {"notes": ["Among the atoms of Cu, Vzz lies along 2 different directions.", "By Löwdin's projections, Cu's d orbitals hold 9.90 electrons, and dxy + dx²−y² − (dxz + dyz)/2 − dz² is 0.00, with z along the axis of Vzz. These counts move charge from anions to cations, so they compare only between sites with like neighbours, and to about 0.03 electron. A positive imbalance makes Vzz more positive, but uneven p orbitals, which aren't counted, often outweigh it.", "Where the asymmetry is near 1, Vzz's sign and axis say little."]}, "run_times": {"this_property": ["r²SCAN+rVV10 single point with electric field gradients (18 atoms, 80 k-points): 25 s on 16 vCPUs (Intel Xeon).", "r²SCAN+rVV10 single point (18 atoms, 80 k-points): 54 s on 16 vCPUs (Intel Xeon).", "Together these used 21 vCPU-minutes."]}}